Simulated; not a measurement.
{"material": "monolayer PbI₂ on TaS₂", "family": "contacts to monolayer semiconductors", "design": {"channel": "PbI2", "contact": "TaS2", "face": null}, "system": "monolayer PbI₂ on TaS₂", "channel": "PbI₂", "contact": "TaS₂", "contact_structure": "2H", "contact_face": "(0001)", "method": "One unstrained sheet on a slab of the contact, relaxed in r²SCAN+rVV10 by our DFT code, with 0.1 eV of Gaussian smearing, from a structure that the learned potential PET-MAD had chosen and relaxed. The Fermi level and the electrostatic potential are from r²SCAN+rVV10 single points in our DFT code. The work of separation is from r²SCAN+rVV10 single points on the whole and its two parts, in our DFT code. The free sheet's HSE06 band edges, from our DFT code, with spin–orbit shifts from HSE06 runs with and without the coupling in our DFT code, are placed by the electrostatic potential at the sheet's innermost atoms. The values are the cells' weighted mean. The check against measurements used spin–orbit shifts from r²SCAN+rVV10 in VASP, and wasn't repeated with the shifts that are used here.", "check_against_measurements": {"summary": "Against published spectra of 18 monolayers on clean conductors (such as those of Bruix et al.), hole barriers were 0.20 eV off (root mean square, and 0.64 at worst), and the change from one channel to another 0.13 eV off, while three monolayer transistors' electron barriers (Xing et al. and Liu et al.) were 0.16 to 0.63 eV under the calculated ones. The change from one contact to another is much less sure: in those spectra it was 0.23 eV off, no better than predicting no change (0.20), and in devices, mostly of thicker flakes that were calculated as one sheet, it was 0.34 eV off against 0.42, a gain that rests on one laboratory's series, with only 5 of 14 large calculated changes measured at half their size or more. One more measured contact gave no result, as its relaxation didn't settle. A later comparison, with one spectrum each of MoSSe, WSSe, PtTe₂, phosphorene, arsenene and PbI₂ (such as that of Sakano et al.), was worse: their hole barriers were 0.38 eV off (0.73 for phosphorene), and a change of channel 0.41 eV, against 0.73 for predicting none. Beyond those, only the dichalcogenides of Mo and W, PtSe₂, InSe and GaSe were compared. The other properties, the metallic compounds and most of the other contacts weren't.", "properties": {"electron barrier": {"bar": "missed, with an error of 0.23 eV in a change of contact in spectra, against 0.20 for predicting no change, though it met the bar in devices and, over all the spectra, for a change of channel", "least_change_taken_as_resolved": "0.45 eV"}, "hole barrier": {"bar": "missed, with an error of 0.23 eV in a change of contact in spectra, against 0.20 for predicting no change, though it met the bar in devices and, over all the spectra, for a change of channel", "least_change_taken_as_resolved": "0.45 eV"}}, "failed": {"a barrier's change between two contacts, against spectra": "an error in a change of 0.23 eV, against a bar of 0.40 and 0.20 for predicting no change, though it beat that against devices"}}, "limits": "This is an ideal, clean and static contact to an undoped sheet, unlike a metal that is evaporated straight onto one. The free sheet's edges are moved rigidly, which leaves out the contact's screening of the gap and the mixing of their states. Barriers read from transistors can be far lower. Only pure Fe, Co and Ni have spin, and no charge density wave is looked for, though a contact's free top layer can relax into one. The sheet can shift one thin slab's work function by up to about 0.3 eV.", "definitions": "The electron barrier is the sheet's conduction edge less the Fermi level, and the hole barrier the Fermi level less its valence edge. The spacing is between the two facing planes of atoms. The work of separation parts the two without letting either relax.", "free_sheet": {"structure": "1T", "lattice_A": [4.556, 4.556], "ionisation_energy_eV": 6.732, "electron_affinity_eV": 4.278}, "values": {"electron_barrier_eV": 1.658, "hole_barrier_eV": 0.796, "work_function_of_slab_underside_eV": 6.114, "vacuum_level_change_on_adding_sheet_eV": -0.183, "rigid_work_of_separation_J_per_m2": 0.205, "spacing_between_outer_planes_A": 3.476}, "cells": [{"contact_thickness": "2 layers", "contact_strains": [0.006, 0.006], "area_A2": 125.82, "weight": 0.605, "values": {"electron_barrier_eV": 1.691, "hole_barrier_eV": 0.763, "work_function_of_slab_underside_eV": 6.142, "vacuum_level_change_on_adding_sheet_eV": -0.178, "rigid_work_of_separation_J_per_m2": 0.204, "spacing_between_outer_planes_A": 3.473}, "largest_force_eV_per_A": 0.029, "structure_from_learned_potential": {"cell_A": [[-2.278, 11.836, 0.0], [-9.111, -7.891, 0.0], [0.0, 0.0, 30.596]], "symbols": ["I", "Pb", "I", "I", "Pb", "I", "I", "Pb", "I", "I", "Pb", "I", "I", "Pb", "I", "I", "Pb", "I", "I", "Pb", "I", "S", "S", "S", "S", "S", "S", "S", "S", "S", "S", "S", "S", "S", "Ta", "Ta", "Ta", "Ta", "Ta", "Ta", "Ta", "Ta", "Ta", "Ta", "Ta", "Ta", "Ta", "S", "S", "S", "S", "S", "S", "S", "S", "S", "S", "S", "S", "S", "S", "S", "S", "S", "S", "S", "S", "S", "S", "S", "S", "S", "S", "Ta", "Ta", "Ta", "Ta", "Ta", "Ta", "Ta", "Ta", "Ta", "Ta", "Ta", "Ta", "Ta", "S", "S", "S", "S", "S", "S", "S", "S", "S", "S", "S", "S", "S"], "positions_A": [[-17.05, -1.454, 23.554], [-17.034, 1.172, 21.63], [-14.741, -0.146, 19.776], [-19.282, 2.49, 23.567], [-19.311, 5.108, 21.66], [-17.013, 3.796, 19.772], [-14.765, 2.477, 23.546], [-14.759, 5.115, 21.657], [-12.506, 3.79, 19.79], [-17.046, 6.431, 23.567], [-17.031, 9.064, 21.68], [-14.736, 7.762, 19.794], [-10.191, 2.481, 23.554], [-10.212, 5.122, 21.666], [-7.915, 3.815, 19.822], [-12.487, 6.397, 23.591], [-12.485, 9.054, 21.705], [-10.237, 7.764, 19.788], [-14.769, 10.39, 23.596], [-14.759, 12.997, 21.657], [-12.479, 11.64, 19.799], [0.019, 0.003, 16.31], [-1.401, 3.031, 16.356], [-3.335, 0.313, 16.357], [-5.267, -2.434, 16.361], [-7.182, -5.181, 16.322], [-2.806, 6.071, 16.36], [-4.754, 3.337, 16.334], [-6.683, 0.623, 16.32], [-8.591, -2.122, 16.354], [-4.194, 9.109, 16.353], [-6.143, 6.353, 16.333], [-8.069, 3.638, 16.276], [-9.983, 0.933, 16.313], [-1.584, 1.111, 14.794], [-2.983, 4.144, 14.81], [-4.909, 1.41, 14.788], [-6.838, -1.319, 14.8], [-8.764, -4.046, 14.801], [-4.386, 7.181, 14.807], [-6.307, 4.449, 14.757], [-8.242, 1.715, 14.74], [-10.17, -1.014, 14.8], [-3.51, -1.621, 14.815], [-5.434, -4.348, 14.79], [-9.642, 4.756, 14.74], [-2.463, 9.913, 14.77], [-0.021, 0.0, 13.221], [-1.409, 3.037, 13.258], [-3.333, 0.292, 13.255], [-5.258, -2.424, 13.257], [-7.191, -5.142, 13.23], [-2.813, 6.064, 13.262], [-4.72, 3.331, 13.239], [-6.653, 0.592, 13.229], [-8.594, -2.126, 13.255], [-4.226, 9.098, 13.253], [-6.132, 6.384, 13.238], [-8.06, 3.642, 13.196], [-10.007, 0.895, 13.223], [-1.752, -0.809, 10.098], [-3.154, 2.226, 10.098], [-5.081, -0.506, 10.098], [-7.009, -3.237, 10.098], [-8.936, -5.969, 10.098], [-4.556, 5.26, 10.098], [-6.483, 2.529, 10.098], [-8.411, -0.202, 10.098], [-1.226, 4.957, 10.098], [-5.958, 8.295, 10.098], [-7.885, 5.564, 10.098], [-9.812, 2.833, 10.098], [-2.628, 7.992, 10.098], [-1.577, 1.113, 8.556], [-2.979, 4.148, 8.556], [-4.906, 1.416, 8.556], [-6.834, -1.315, 8.556], [-8.761, -4.046, 8.556], [-4.38, 7.183, 8.556], [-6.308, 4.451, 8.556], [-8.235, 1.72, 8.556], [-10.163, -1.012, 8.556], [-3.504, -1.619, 8.556], [-5.432, -4.35, 8.556], [-9.637, 4.755, 8.556], [-2.453, 9.914, 8.556], [-1.752, -0.809, 7.0], [-3.154, 2.226, 7.0], [-5.081, -0.506, 7.0], [-7.009, -3.237, 7.0], [-8.936, -5.969, 7.0], [-4.556, 5.26, 7.0], [-6.483, 2.529, 7.0], [-8.411, -0.202, 7.0], [-1.226, 4.957, 7.0], [-5.958, 8.295, 7.0], [-7.885, 5.564, 7.0], [-9.812, 2.833, 7.0], [-2.628, 7.992, 7.0]]}, "structure_after_dft": {"cell_A": [[-2.278, 11.836, 0.0], [-9.111, -7.891, 0.0], [0.0, 0.0, 30.596]], "symbols": ["I", "Pb", "I", "I", "Pb", "I", "I", "Pb", "I", "I", "Pb", "I", "I", "Pb", "I", "I", "Pb", "I", "I", "Pb", "I", "S", "S", "S", "S", "S", "S", "S", "S", "S", "S", "S", "S", "S", "Ta", "Ta", "Ta", "Ta", "Ta", "Ta", "Ta", "Ta", "Ta", "Ta", "Ta", "Ta", "Ta", "S", "S", "S", "S", "S", "S", "S", "S", "S", "S", "S", "S", "S", "S", "S", "S", "S", "S", "S", "S", "S", "S", "S", "S", "S", "S", "Ta", "Ta", "Ta", "Ta", "Ta", "Ta", "Ta", "Ta", "Ta", "Ta", "Ta", "Ta", "Ta", "S", "S", "S", "S", "S", "S", "S", "S", "S", "S", "S", "S", "S"], "positions_A": [[-17.045, -1.467, 23.503], [-17.036, 1.17, 21.618], [-14.758, -0.137, 19.73], [-19.294, 2.494, 23.523], [-19.309, 5.101, 21.616], [-17.008, 3.788, 19.731], [-14.758, 2.478, 23.509], [-14.756, 5.115, 21.631], [-12.509, 3.792, 19.739], [-17.049, 6.432, 23.508], [-17.022, 9.068, 21.633], [-14.733, 7.754, 19.748], [-10.191, 2.483, 23.493], [-10.215, 5.122, 21.622], [-7.913, 3.813, 19.77], [-12.478, 6.408, 23.536], [-12.482, 9.056, 21.66], [-10.23, 7.769, 19.743], [-14.766, 10.39, 23.538], [-14.762, 12.999, 21.622], [-12.488, 11.646, 19.748], [0.033, 0.006, 16.232], [-1.363, 3.022, 16.282], [-3.326, 0.29, 16.323], [-5.251, -2.426, 16.333], [-7.16, -5.172, 16.252], [-2.834, 6.054, 16.287], [-4.756, 3.315, 16.26], [-6.679, 0.623, 16.252], [-8.591, -2.08, 16.284], [-4.209, 9.113, 16.321], [-6.144, 6.345, 16.262], [-8.064, 3.636, 16.198], [-9.986, 0.945, 16.234], [-1.643, 1.087, 14.734], [-2.97, 4.12, 14.745], [-4.86, 1.365, 14.727], [-6.773, -1.354, 14.737], [-8.737, -4.011, 14.74], [-4.386, 7.242, 14.74], [-6.282, 4.47, 14.69], [-8.219, 1.695, 14.674], [-10.202, -1.018, 14.735], [-3.516, -1.626, 14.747], [-5.405, -4.279, 14.728], [-9.645, 4.775, 14.675], [-2.532, 9.888, 14.713], [-0.001, 0.002, 13.176], [-1.366, 3.028, 13.21], [-3.321, 0.278, 13.16], [-5.244, -2.416, 13.154], [-7.166, -5.13, 13.176], [-2.837, 6.048, 13.206], [-4.722, 3.308, 13.184], [-6.648, 0.596, 13.17], [-8.59, -2.083, 13.202], [-4.232, 9.105, 13.155], [-6.135, 6.375, 13.178], [-8.056, 3.642, 13.142], [-10.009, 0.917, 13.175], [-1.752, -0.809, 10.185], [-3.154, 2.226, 10.185], [-5.081, -0.506, 10.185], [-7.009, -3.237, 10.185], [-8.936, -5.969, 10.185], [-4.556, 5.26, 10.185], [-6.483, 2.529, 10.185], [-8.411, -0.202, 10.185], [-1.226, 4.957, 10.185], [-5.958, 8.295, 10.185], [-7.885, 5.564, 10.185], [-9.812, 2.833, 10.185], [-2.628, 7.992, 10.185], [-1.577, 1.113, 8.643], [-2.979, 4.148, 8.643], [-4.906, 1.416, 8.643], [-6.834, -1.315, 8.643], [-8.761, -4.046, 8.643], [-4.38, 7.183, 8.643], [-6.308, 4.451, 8.643], [-8.235, 1.72, 8.643], [-10.163, -1.012, 8.643], [-3.504, -1.619, 8.643], [-5.432, -4.35, 8.643], [-9.637, 4.755, 8.643], [-2.453, 9.914, 8.643], [-1.752, -0.809, 7.092], [-3.154, 2.226, 7.092], [-5.081, -0.506, 7.092], [-7.009, -3.237, 7.092], [-8.936, -5.969, 7.092], [-4.556, 5.26, 7.092], [-6.483, 2.529, 7.092], [-8.411, -0.202, 7.092], [-1.226, 4.957, 7.092], [-5.958, 8.295, 7.092], [-7.885, 5.564, 7.092], [-9.812, 2.833, 7.092], [-2.628, 7.992, 7.092]]}}, {"contact_thickness": "2 layers", "contact_strains": [0.0252, -0.0436], "area_A2": 215.69, "weight": 0.395, "values": {"electron_barrier_eV": 1.608, "hole_barrier_eV": 0.846, "work_function_of_slab_underside_eV": 6.071, "vacuum_level_change_on_adding_sheet_eV": -0.191, "rigid_work_of_separation_J_per_m2": 0.208, "spacing_between_outer_planes_A": 3.479}, "largest_force_eV_per_A": 0.034, "structure_from_learned_potential": {"cell_A": [[-2.278, 11.836, 0.0], [-18.223, 0.0, 0.0], [0.0, 0.0, 30.718]], "symbols": ["I", "Pb", "I", "I", "Pb", "I", "I", "Pb", "I", "I", "Pb", "I", "I", "Pb", "I", "I", "Pb", "I", "I", "Pb", "I", "I", "Pb", "I", "I", "Pb", "I", "I", "Pb", "I", "I", "Pb", "I", "I", "Pb", "I", "S", "S", "S", "S", "S", "S", "S", "S", "S", "S", "S", "S", "S", "S", "S", "S", "S", "S", "S", "S", "S", "S", "S", "Ta", "Ta", "Ta", "Ta", "Ta", "Ta", "Ta", "Ta", "Ta", "Ta", "Ta", "Ta", "Ta", "Ta", "Ta", "Ta", "Ta", "Ta", "Ta", "Ta", "Ta", "Ta", "Ta", "S", "S", "S", "S", "S", "S", "S", "S", "S", "S", "S", "S", "S", "S", "S", "S", "S", "S", "S", "S", "S", "S", "S", "S", "S", "S", "S", "S", "S", "S", "S", "S", "S", "S", "S", "S", "S", "S", "S", "S", "S", "S", "S", "S", "S", "S", "Ta", "Ta", "Ta", "Ta", "Ta", "Ta", "Ta", "Ta", "Ta", "Ta", "Ta", "Ta", "Ta", "Ta", "Ta", "Ta", "Ta", "Ta", "Ta", "Ta", "Ta", "Ta", "Ta", "S", "S", "S", "S", "S", "S", "S", "S", "S", "S", "S", "S", "S", "S", "S", "S", "S", "S", "S", "S", "S", "S", "S"], "positions_A": [[-31.936, 6.428, 23.686], [-31.941, 9.05, 21.779], [-29.63, 7.741, 19.909], [-34.226, 10.349, 23.677], [-34.239, 12.998, 21.796], [-31.952, 11.712, 19.918], [-36.507, 14.293, 23.718], [-36.504, 16.928, 21.813], [-34.245, 15.613, 19.899], [-27.407, 6.39, 23.696], [-27.392, 9.048, 21.822], [-25.147, 7.752, 19.91], [-29.69, 10.37, 23.703], [-29.674, 12.991, 21.787], [-27.388, 11.645, 19.916], [-31.952, 14.31, 23.683], [-31.954, 16.933, 21.765], [-29.69, 15.608, 19.897], [-22.85, 6.42, 23.681], [-22.838, 9.051, 21.765], [-20.559, 7.728, 19.893], [-25.092, 10.367, 23.699], [-25.108, 12.988, 21.788], [-22.811, 11.673, 19.901], [-27.385, 14.308, 23.683], [-27.406, 16.941, 21.786], [-25.107, 15.632, 19.939], [-18.284, 6.433, 23.696], [-18.286, 9.043, 21.769], [-15.994, 7.683, 19.928], [-20.559, 10.345, 23.681], [-20.565, 12.996, 21.808], [-18.317, 11.7, 19.916], [-22.852, 14.318, 23.703], [-22.837, 16.944, 21.798], [-20.547, 15.624, 19.913], [-4.252, 9.352, 16.452], [-2.871, 6.255, 16.423], [-1.493, 3.179, 16.423], [-0.088, 0.092, 16.445], [-7.519, 9.876, 16.441], [-6.122, 6.768, 16.416], [-4.749, 3.693, 16.379], [-3.372, 0.621, 16.422], [-10.798, 10.386, 16.431], [-9.397, 7.293, 16.44], [-7.997, 4.209, 16.414], [-6.629, 1.139, 16.412], [-14.062, 10.887, 16.394], [-12.684, 7.817, 16.414], [-11.281, 4.726, 16.451], [-9.896, 1.632, 16.435], [-17.306, 11.405, 16.407], [-15.935, 8.339, 16.388], [-14.555, 5.254, 16.432], [-13.159, 2.14, 16.436], [-19.196, 8.843, 16.434], [-17.823, 5.763, 16.432], [-16.428, 2.665, 16.444], [-5.994, 8.676, 14.876], [-4.604, 5.59, 14.833], [-3.218, 2.497, 14.835], [-4.112, 11.247, 14.882], [-9.263, 9.189, 14.876], [-7.878, 6.106, 14.858], [-6.493, 3.014, 14.826], [-7.384, 11.759, 14.86], [-12.525, 9.702, 14.843], [-11.143, 6.616, 14.874], [-9.758, 3.531, 14.875], [-8.372, 0.44, 14.861], [-15.799, 10.221, 14.818], [-14.414, 7.127, 14.84], [-13.026, 4.042, 14.882], [-11.635, 0.958, 14.857], [-19.069, 10.737, 14.865], [-17.684, 7.645, 14.849], [-16.296, 4.556, 14.874], [-14.908, 1.475, 14.866], [-2.724, 8.162, 14.878], [-1.336, 5.072, 14.86], [-18.175, 1.985, 14.876], [-4.25, 9.36, 13.318], [-2.853, 6.281, 13.294], [-1.465, 3.181, 13.294], [-0.098, 0.097, 13.313], [-7.52, 9.865, 13.308], [-6.138, 6.797, 13.292], [-4.742, 3.698, 13.266], [-3.355, 0.595, 13.297], [-10.777, 10.386, 13.297], [-9.407, 7.304, 13.307], [-8.027, 4.22, 13.29], [-6.628, 1.114, 13.286], [-14.045, 10.91, 13.275], [-12.66, 7.806, 13.289], [-11.286, 4.726, 13.317], [-9.893, 1.647, 13.302], [-17.336, 11.429, 13.286], [-15.94, 8.322, 13.271], [-14.55, 5.226, 13.303], [-13.165, 2.161, 13.306], [-19.213, 8.849, 13.302], [-17.814, 5.75, 13.298], [-16.436, 2.669, 13.31], [-4.325, 7.376, 10.133], [-2.938, 4.288, 10.133], [-1.552, 1.201, 10.133], [-2.443, 9.949, 10.133], [-7.593, 7.891, 10.133], [-6.206, 4.803, 10.133], [-4.82, 1.715, 10.133], [-5.711, 10.464, 10.133], [-10.861, 8.405, 10.133], [-9.475, 5.318, 10.133], [-8.088, 2.23, 10.133], [-8.979, 10.978, 10.133], [-14.129, 8.92, 10.133], [-12.743, 5.832, 10.133], [-11.356, 2.745, 10.133], [-12.248, 11.493, 10.133], [-17.398, 9.435, 10.133], [-16.011, 6.347, 10.133], [-14.624, 3.259, 10.133], [-13.238, 0.172, 10.133], [-19.279, 6.862, 10.133], [-17.893, 3.774, 10.133], [-16.506, 0.686, 10.133], [-5.876, 8.577, 8.57], [-4.49, 5.489, 8.57], [-3.103, 2.402, 8.57], [-3.994, 11.15, 8.57], [-9.144, 9.092, 8.57], [-7.758, 6.004, 8.57], [-6.371, 2.916, 8.57], [-7.263, 11.665, 8.57], [-12.413, 9.606, 8.57], [-11.026, 6.518, 8.57], [-9.64, 3.431, 8.57], [-8.253, 0.343, 8.57], [-15.681, 10.121, 8.57], [-14.294, 7.033, 8.57], [-12.908, 3.945, 8.57], [-11.521, 0.858, 8.57], [-18.949, 10.635, 8.57], [-17.563, 7.548, 8.57], [-16.176, 4.46, 8.57], [-14.79, 1.372, 8.57], [-2.608, 8.062, 8.57], [-1.222, 4.975, 8.57], [-18.058, 1.887, 8.57], [-4.325, 7.376, 7.0], [-2.938, 4.288, 7.0], [-1.552, 1.201, 7.0], [-2.443, 9.949, 7.0], [-7.593, 7.891, 7.0], [-6.206, 4.803, 7.0], [-4.82, 1.715, 7.0], [-5.711, 10.464, 7.0], [-10.861, 8.405, 7.0], [-9.475, 5.318, 7.0], [-8.088, 2.23, 7.0], [-8.979, 10.978, 7.0], [-14.129, 8.92, 7.0], [-12.743, 5.832, 7.0], [-11.356, 2.745, 7.0], [-12.248, 11.493, 7.0], [-17.398, 9.435, 7.0], [-16.011, 6.347, 7.0], [-14.624, 3.259, 7.0], [-13.238, 0.172, 7.0], [-19.279, 6.862, 7.0], [-17.893, 3.774, 7.0], [-16.506, 0.686, 7.0]]}, "structure_after_dft": {"cell_A": [[-2.278, 11.836, 0.0], [-18.223, 0.0, 0.0], [0.0, 0.0, 30.718]], "symbols": ["I", "Pb", "I", "I", "Pb", "I", "I", "Pb", "I", "I", "Pb", "I", "I", "Pb", "I", "I", "Pb", "I", "I", "Pb", "I", "I", "Pb", "I", "I", "Pb", "I", "I", "Pb", "I", "I", "Pb", "I", "I", "Pb", "I", "S", "S", "S", "S", "S", "S", "S", "S", "S", "S", "S", "S", "S", "S", "S", "S", "S", "S", "S", "S", "S", "S", "S", "Ta", "Ta", "Ta", "Ta", "Ta", "Ta", "Ta", "Ta", "Ta", "Ta", "Ta", "Ta", "Ta", "Ta", "Ta", "Ta", "Ta", "Ta", "Ta", "Ta", "Ta", "Ta", "Ta", "S", "S", "S", "S", "S", "S", "S", "S", "S", "S", "S", "S", "S", "S", "S", "S", "S", "S", "S", "S", "S", "S", "S", "S", "S", "S", "S", "S", "S", "S", "S", "S", "S", "S", "S", "S", "S", "S", "S", "S", "S", "S", "S", "S", "S", "S", "Ta", "Ta", "Ta", "Ta", "Ta", "Ta", "Ta", "Ta", "Ta", "Ta", "Ta", "Ta", "Ta", "Ta", "Ta", "Ta", "Ta", "Ta", "Ta", "Ta", "Ta", "Ta", "Ta", "S", "S", "S", "S", "S", "S", "S", "S", "S", "S", "S", "S", "S", "S", "S", "S", "S", "S", "S", "S", "S", "S", "S"], "positions_A": [[-31.941, 6.428, 23.601], [-31.942, 9.042, 21.705], [-29.641, 7.733, 19.825], [-34.22, 10.35, 23.59], [-34.236, 12.996, 21.721], [-31.943, 11.706, 19.842], [-36.507, 14.288, 23.627], [-36.503, 16.921, 21.737], [-34.237, 15.616, 19.826], [-27.4, 6.394, 23.609], [-27.396, 9.043, 21.737], [-25.141, 7.75, 19.829], [-29.691, 10.357, 23.614], [-29.67, 12.99, 21.728], [-27.4, 11.647, 19.834], [-31.955, 14.309, 23.602], [-31.951, 16.933, 21.707], [-29.691, 15.604, 19.829], [-22.846, 6.408, 23.595], [-22.841, 9.045, 21.712], [-20.567, 7.73, 19.828], [-25.105, 10.365, 23.614], [-25.109, 12.977, 21.713], [-22.818, 11.664, 19.826], [-27.376, 14.312, 23.596], [-27.404, 16.939, 21.711], [-25.1, 15.629, 19.858], [-18.276, 6.424, 23.616], [-18.289, 9.041, 21.716], [-16.009, 7.691, 19.851], [-20.564, 10.35, 23.604], [-20.564, 12.991, 21.728], [-18.31, 11.685, 19.84], [-22.854, 14.308, 23.608], [-22.828, 16.94, 21.726], [-20.545, 15.618, 19.83], [-4.243, 9.268, 16.387], [-2.862, 6.166, 16.382], [-1.522, 3.113, 16.363], [-0.136, 0.056, 16.353], [-7.508, 9.784, 16.399], [-6.131, 6.689, 16.358], [-4.8, 3.644, 16.29], [-3.396, 0.575, 16.32], [-10.792, 10.304, 16.397], [-9.429, 7.238, 16.376], [-8.037, 4.173, 16.316], [-6.625, 1.071, 16.336], [-14.085, 10.812, 16.334], [-12.736, 7.771, 16.326], [-11.298, 4.675, 16.353], [-9.885, 1.548, 16.391], [-17.351, 11.353, 16.325], [-15.968, 8.299, 16.291], [-14.549, 5.174, 16.36], [-13.15, 2.044, 16.393], [-19.201, 8.786, 16.345], [-17.81, 5.676, 16.393], [-16.43, 2.584, 16.395], [-5.996, 8.604, 14.808], [-4.579, 5.576, 14.768], [-3.227, 2.473, 14.765], [-4.152, 11.127, 14.81], [-9.253, 9.157, 14.811], [-7.877, 6.1, 14.789], [-6.538, 2.921, 14.752], [-7.419, 11.619, 14.791], [-12.498, 9.697, 14.785], [-11.156, 6.583, 14.808], [-9.796, 3.391, 14.802], [-8.383, 0.329, 14.799], [-15.806, 10.203, 14.746], [-14.463, 7.024, 14.771], [-13.053, 3.904, 14.813], [-11.618, 0.894, 14.795], [-19.102, 10.672, 14.794], [-17.722, 7.499, 14.781], [-16.306, 4.466, 14.806], [-14.892, 1.457, 14.795], [-2.742, 8.036, 14.808], [-1.316, 5.02, 14.799], [-18.162, 1.988, 14.811], [-4.242, 9.27, 13.243], [-2.841, 6.184, 13.206], [-1.493, 3.114, 13.223], [-0.144, 0.063, 13.267], [-7.511, 9.769, 13.218], [-6.144, 6.711, 13.217], [-4.792, 3.647, 13.212], [-3.385, 0.548, 13.253], [-10.774, 10.3, 13.21], [-9.44, 7.246, 13.239], [-8.065, 4.184, 13.244], [-6.63, 1.04, 13.224], [-14.061, 10.828, 13.207], [-12.713, 7.762, 13.246], [-11.301, 4.676, 13.277], [-9.882, 1.552, 13.219], [-17.379, 11.372, 13.224], [-15.974, 8.279, 13.225], [-14.547, 5.145, 13.237], [-13.15, 2.058, 13.217], [-19.214, 8.788, 13.252], [-17.807, 5.657, 13.208], [-16.438, 2.586, 13.225], [-4.325, 7.376, 10.241], [-2.938, 4.288, 10.241], [-1.552, 1.201, 10.241], [-2.443, 9.949, 10.241], [-7.593, 7.891, 10.241], [-6.206, 4.803, 10.241], [-4.82, 1.715, 10.241], [-5.711, 10.464, 10.241], [-10.861, 8.405, 10.241], [-9.475, 5.318, 10.241], [-8.088, 2.23, 10.241], [-8.979, 10.978, 10.241], [-14.129, 8.92, 10.241], [-12.743, 5.832, 10.241], [-11.356, 2.745, 10.241], [-12.248, 11.493, 10.241], [-17.398, 9.435, 10.241], [-16.011, 6.347, 10.241], [-14.624, 3.259, 10.241], [-13.238, 0.172, 10.241], [-19.279, 6.862, 10.241], [-17.893, 3.774, 10.241], [-16.506, 0.686, 10.241], [-5.876, 8.577, 8.68], [-4.49, 5.489, 8.68], [-3.103, 2.402, 8.68], [-3.994, 11.15, 8.68], [-9.144, 9.092, 8.68], [-7.758, 6.004, 8.68], [-6.371, 2.916, 8.68], [-7.263, 11.665, 8.68], [-12.413, 9.606, 8.68], [-11.026, 6.518, 8.68], [-9.64, 3.431, 8.68], [-8.253, 0.343, 8.68], [-15.681, 10.121, 8.68], [-14.294, 7.033, 8.68], [-12.908, 3.945, 8.68], [-11.521, 0.858, 8.68], [-18.949, 10.635, 8.68], [-17.563, 7.548, 8.68], [-16.176, 4.46, 8.68], [-14.79, 1.372, 8.68], [-2.608, 8.062, 8.68], [-1.222, 4.975, 8.68], [-18.058, 1.887, 8.68], [-4.325, 7.376, 7.113], [-2.938, 4.288, 7.113], [-1.552, 1.201, 7.113], [-2.443, 9.949, 7.113], [-7.593, 7.891, 7.113], [-6.206, 4.803, 7.113], [-4.82, 1.715, 7.113], [-5.711, 10.464, 7.113], [-10.861, 8.405, 7.113], [-9.475, 5.318, 7.113], [-8.088, 2.23, 7.113], [-8.979, 10.978, 7.113], [-14.129, 8.92, 7.113], [-12.743, 5.832, 7.113], [-11.356, 2.745, 7.113], [-12.248, 11.493, 7.113], [-17.398, 9.435, 7.113], [-16.011, 6.347, 7.113], [-14.624, 3.259, 7.113], [-13.238, 0.172, 7.113], [-19.279, 6.862, 7.113], [-17.893, 3.774, 7.113], [-16.506, 0.686, 7.113]]}}], "notes_on_the_results": {"notes": ["in the first cell, the contact's top layer has distorted, by up to 0.08 Å, as in a charge density wave that fits this cell or by the sheet's pull, while the slab's bottom was held flat, so the barriers and the step in the vacuum level include any change that this makes in the contact", "in the second cell, the contact's top layer has distorted, by up to 0.08 Å, as in a charge density wave that fits this cell or by the sheet's pull, while the slab's bottom was held flat, so the barriers and the step in the vacuum level include any change that this makes in the contact"]}, "run_times": ["starting structure from the learned potential PET-MAD, 2 runs (99 to 174 atoms): 39 to 50 s each on 16 vCPUs (AMD EPYC).", "r²SCAN+rVV10 relaxation in our DFT code, 2 runs (99 to 174 atoms): 1,900 to 2,154 s each on 60 vCPUs (AMD EPYC, Intel Xeon).", "r²SCAN+rVV10 single point in our DFT code, 2 runs (99 to 174 atoms): 283 to 628 s each on 60 vCPUs (Intel Xeon).", "r²SCAN+rVV10 single points on the whole and its two parts in our DFT code, 2 runs (99 to 174 atoms): 135 to 626 s each on 60 vCPUs (AMD EPYC).", "HSE06 run on the free sheet of PbI₂ for its spin–orbit shifts, without the coupling, started from r²SCAN, in our DFT code (3 atoms): 760 s on 16 vCPUs (Intel Xeon).", "HSE06 run on the free sheet of PbI₂ for its spin–orbit shifts, with the coupling, started from r²SCAN, in our DFT code (3 atoms): 3,174 s on 16 vCPUs (Intel Xeon)."]}